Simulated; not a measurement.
{"formula": "Y2Si3O3N4", "space_group": "P-42_1m", "property": "lattice thermal conductivity", "of": {"temperature_K": 600}, "method": {"name": "the phonons' Boltzmann equation with three-phonon, four-phonon and isotope scattering, and wave-like tunnelling between branches, on forces from r²SCAN", "program": "The DFT code, phono3py 4.13 and FourPhonon 1.3, with our own scripts for the force constants", "known_error": "In our test of r²SCAN near 300 K on 7 crystals with such strongly damped phonons, it was typically a factor of 1.4 from the measured value, and mostly too low."}, "notes": ["The crystal is taken as perfectly ordered, and any mixing of its elements on one kind of site, as in a solid solution, would usually lower the conductivity, and greatly if their masses differ widely.", "The conductivity is a mean over directions, for the perfect lattice as it is at 0 K, whether or not that survives to this temperature.", "The force constants were fitted to the forces in 58 randomly displaced supercells, with Born charges found by perturbation theory with r²SCAN.", "The strongest bonds set the cubic forces' share, which says little of a loosely held atom.", "The carriers' medians are weighted by the heat that each mode carries, and that of the free path needn't be the product of the other two. These medians follow whichever modes still carry the heat, so more scattering can raise them.", "Branches are counted from the lowest at each wavevector.", "The phonons' mesh has 225 wavevectors, and a listed mode's share of the heat is that of all its equivalent wavevectors together. The modes nearest Γ also stand for the longer waves that the mesh misses, so their shares, and those of the lowest frequencies, depend on the mesh. The four-phonon rates are sampled at random, so the lifetime and share of a mode that is scattered mostly that way can be far off.", "Tunnelling between branches is in the conductivity, and is left out of the shares of the heat and of the medians.", "Wavevectors q are in the reciprocal axes of the conventional cell.", "The remaining notes are on the crystal's structure and ground state.", "The gap in r²SCAN is typically 20 to 30% too narrow, by our tests."], "caution": "Some of these results are doubtful; see the notes after them.", "structure": {"cell": {"a": 7.591, "c": 4.903}, "sites": [["Y", "4e", 0.1702, 0.6702, 0.4965], ["Si", "2a", 0, 0, 0], ["Si", "4e", 0.3551, 0.8551, 0.0549], ["O", "2c", 0, 0.5, 0.8165], ["O", "4e", 0.3688, 0.8688, 0.7218], ["N", "8f", 0.0766, 0.1677, 0.7928]], "relaxed_in": "r²SCAN", "starting_structure": "a calculated one from the Materials Project"}, "values": {"conductivity_W_per_m_K": 2.6, "conductivity_by_axis_W_per_m_K": {"a": 2.9, "b": 2.9, "c": 2.0}, "isotopically_pure_conductivity_W_per_m_K": 2.6, "conductivity_in_100_nm_grains_W_per_m_K": 2.3, "conductivity_by_axis_within_one_100_nm_grain_W_per_m_K": {"a": 2.6, "b": 2.6, "c": 1.7}, "frequency_below_which_heat_is_carried_in_100_nm_grains_cm-1": {"50%": 101, "90%": 699}, "percent_of_heat_by_the_lowest_three_branches_in_100_nm_grains": 51, "lattice_thermal_diffusivity_mm2_per_s": 0.86, "isochoric_heat_capacity_MJ_per_m3_K": 3.05, "heat_carriers": {"median_free_path_nm": 8.8, "median_speed_km_per_s": 4.1, "median_lifetime_ps": 2.4, "percent_of_heat_capacity_that_carries_half_the_heat": 0.47}, "frequency_below_which_heat_is_carried_cm-1": {"50%": 79, "90%": 573}, "percent_of_heat_by_frequency_cm-1": {"0 to 100": 56, "100 to 200": 14, "200 to 300": 5, "300 to 400": 6, "400 to 500": 5, "500 to 600": 6, "600 to 700": 1, "700 to 800": 2, "800 to 900": 1, "900 to 1000": 4, "over 1000": 2}, "percent_of_heat_by_branch": {"1": 16, "2": 29, "3": 12, "4": 1, "5": 4, "6": 0, "7 to 72": 37}, "modes_that_carry_the_most_heat": [{"branch": 2, "at": "q = (1/5, 0, 0)", "equivalent_wavevectors": 4, "frequency_cm-1": 46, "speed_km_per_s": 4.9, "lifetime_ps": 12, "percent_of_heat": 9.2}, {"branch": 2, "at": "q = (1/5, 0, 1/9)", "equivalent_wavevectors": 8, "frequency_cm-1": 57, "speed_km_per_s": 4.5, "lifetime_ps": 7.9, "percent_of_heat": 8.0}, {"branch": 1, "at": "q = (1/5, 0, 1/9)", "equivalent_wavevectors": 8, "frequency_cm-1": 56, "speed_km_per_s": 4.3, "lifetime_ps": 7.3, "percent_of_heat": 7.0}, {"branch": 3, "at": "q = (0, 0, 1/9)", "equivalent_wavevectors": 2, "frequency_cm-1": 62, "speed_km_per_s": 8.1, "lifetime_ps": 6.2, "percent_of_heat": 5.0}, {"branch": 3, "at": "q = (1/5, 0, 0)", "equivalent_wavevectors": 4, "frequency_cm-1": 72, "speed_km_per_s": 7.0, "lifetime_ps": 3.1, "percent_of_heat": 4.8}, {"branch": 2, "at": "q = (1/5, 1/5, 1/9)", "equivalent_wavevectors": 8, "frequency_cm-1": 68, "speed_km_per_s": 4.1, "lifetime_ps": 5.4, "percent_of_heat": 4.1}, {"branch": 1, "at": "q = (1/5, 0, 0)", "equivalent_wavevectors": 4, "frequency_cm-1": 38, "speed_km_per_s": 4.2, "lifetime_ps": 4.5, "percent_of_heat": 2.5}, {"branch": 5, "at": "q = (1/5, 1/5, 0)", "equivalent_wavevectors": 4, "frequency_cm-1": 101, "speed_km_per_s": 6.2, "lifetime_ps": 2.4, "percent_of_heat": 2.4}], "heat_capacity_weighted_anharmonic_linewidth_percent_of_frequency": 4.7, "cubic_forces_at_classical_thermal_displacements_percent_of_harmonic": 17, "four_phonon_percent_of_heat_carrying_phonons_scattering": 17, "tunnelling_percent_of_conductivity": 37}, "ground_state": {"method": "r²SCAN", "program": "dft", "energy_above_hull_meV_per_atom": 26, "magnetic_order": "none"}, "notes_on_the_results": {"notes": ["The conductivity would be 17% higher without four-phonon scattering, and unchanged in the relaxation-time approximation.", "Our own correction for the longest sound waves, which phono3py's mesh samples poorly, gives 11% of the conductivity.", "The grains' walls are taken to scatter every phonon. The conductivity in grains includes 0.97 W/(m K) of tunnelling, which was calculated again with the walls' scattering added to the modes' widths. The values by axis within one grain include tunnelling.", "Tunnelling isn't calculated again for the mean values without four-phonon scattering and with one isotope of each element, but is held at 0.97 W/(m K).", "By the fitted force constants, the lowest optical mode at Γ is 95 cm⁻¹, moving the atoms mostly perpendicular to c, with 97% of its kinetic energy on Y; and the lowest mode of the waves that double the cell, at X, is 78 cm⁻¹, with 54% of its kinetic energy on Y, 19% on N, 14% on Si and 12% on O. A mode can be low because its atoms are heavy, so these shares needn't show which atom is held most loosely.", "At 600 K its phonons are strongly damped. Heat then also shifts their frequencies, which is left out, and can change the value by a third or more.", "A separate calculation of its harmonic spectrum, by frozen waves, found no imaginary mode at its own wavevectors."]}, "run_times": {"this_property": ["Drawing of randomly displaced supercells: 2 s on 4 vCPUs (AMD EPYC).", "r²SCAN single point, 52 runs: from 5 s (120 atoms, 2 k-points) to 24 s (120 atoms, 6 k-points) on 16 vCPUs (AMD EPYC), summing to 9.4 min.", "r²SCAN single point, 10 runs: from 14 s to 19 s (both of those: 72 atoms, 4 k-points) on 4 vCPUs (AMD EPYC), summing to 2.8 min.", "r²SCAN DFPT permittivity and Born charges with their ground state (24 atoms, 45 k-points, further k-points of its own for the field's response): 13 s on 16 vCPUs (AMD EPYC).", "phono3py and FourPhonon, phonon Boltzmann transport with three-phonon scattering and randomly sampled four-phonon processes, after a fit of force constants to given forces (24 atoms, 225 three-phonon q-points): 4.5 min on 16 vCPUs (AMD EPYC).", "Together these used 4.0 vCPU-hours."]}}